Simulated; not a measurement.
{"formula": "EuZnGe", "space_group": "P6_3/mmc", "property": "electric field gradients and quadrupole couplings", "method": {"name": "r²SCAN", "program": "dft", "known_error": "In our tests on 74 crystals, none a known magnet or with a U, 83 quadrupole couplings lay typically 10% from the measured ones, but small ones can be far off, and in four salts with nearly degenerate d orbitals Fe's Mössbauer splittings were mostly 1.6 to 3 times too large."}, "notes": ["The gradients are for atoms at rest. Vzz is the tensor's principal value of largest size. A coupling is the size of eQVzz/h, for the isotope's tabulated quadrupole moment Q (Stone, IAEA, INDC(NDS)-0833, 2021).", "Spin–orbit coupling is left out, which can move the gradients at and beside Eu. In our tests it moved some heavy elements' by next to nothing, and Bi's in Bi₂Se₃ by over half.", "We haven't compared a gradient at Eu with measurement, so the known error doesn't cover it.", "The gradients are those of the magnetic state, whose order, uneven filling of the orbitals or slight distortion can give a site a gradient or an asymmetry that the structure's symmetry forbids. Where it makes a site's atoms differ, the largest is given. An NQR line leaves out the hyperfine field of that order, which would split it.", "The remaining notes are on the crystal's structure and ground state.", "r²SCAN puts Eu's filled 4f levels too high, which narrows the gap of a compound of divalent Eu or closes it, and its volume can be 5% too small.", "r²SCAN can choose the wrong magnetic order in a metal."], "caution": "Some of these results are doubtful; see the notes after them.", "structure": {"cell": {"a": 4.279, "c": 8.6}, "sites": [["Eu", "2a", 0, 0, 0], ["Zn", "2c", "1/3", "2/3", 0.25], ["Ge", "2d", "1/3", "2/3", 0.75]], "relaxed_in": "r²SCAN", "starting_structure": "a calculated one from the Materials Project"}, "values": {"sites": {"Eu": {"Vzz_1e21_V_per_m2": -0.38, "asymmetry": 0.0, "isotope": "151Eu", "quadrupole_coupling_size_MHz": 8.25, "highest_NQR_line_MHz": 2.48}, "Zn": {"Vzz_1e21_V_per_m2": 8.36, "asymmetry": 0.0, "Vzz_axis": "along c", "isotope": "67Zn", "quadrupole_coupling_size_MHz": 24.7, "highest_NQR_line_MHz": 7.4}, "Ge": {"Vzz_1e21_V_per_m2": -3.06, "asymmetry": 0.0, "isotope": "73Ge", "quadrupole_coupling_size_MHz": 14.5, "highest_NQR_line_MHz": 2.41}}}, "ground_state": {"method": "r²SCAN", "program": "dft", "energy_above_hull_meV_per_atom": 0, "magnetic_order": "ferromagnetic"}, "notes_on_the_results": {"notes": ["At Eu and Ge, a coarser mesh of k-points may change the gradient by up to a quarter, or by 0.04 × 10²¹ V/m² where it is small."]}, "run_times": {"this_property": ["r²SCAN single point with electric field gradients, 2 runs (6 atoms, spin-polarised): 24 s (1,800 k-points) and 38 s (3,610 k-points) on 16 vCPUs (AMD EPYC)."]}}